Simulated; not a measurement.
{"formula": "LaRu2", "space_group": "Fd-3m", "property": "relaxed structure and ground state", "method": {"name": "r²SCAN", "program": "ABINIT 10.8.3", "in_general": "The crystal is relaxed with density functional theory in ABINIT, a plane-wave PAW code, using r²SCAN, a meta-GGA functional, with spin. DFT starts from a learned potential's guess (PET-MAD or PET-OMat) where that lies near the starting structure, and from the starting structure too where the guess goes far. A few collinear magnetic orders are tried wherever a moment survives, and the relaxation keeps the starting symmetry unless such an order lowers it. All this is at 0 K, for perfectly ordered crystals, without zero-point energy, spin–orbit coupling, a Hubbard U or long-range dispersion forces. ABINIT's PAW files are the JTH set, which was made with PBE."}, "caution": "Some of these results are doubtful; see the notes after them.", "structure": {"origin_choice": 2, "cell": {"a": 7.688}, "sites": [["La", "8a", 0.125, 0.125, 0.125], ["Ru", "16d", 0.5, 0.5, 0.5]], "relaxed_in": "r²SCAN", "starting_structure": "a measured one from the Crystallography Open Database", "before_relaxation": {"space_group": "Fd-3m", "origin_choice": 2, "cell": {"a": 7.71}, "sites": [["La", "8a", 0.125, 0.125, 0.125], ["Ru", "16d", 0.5, 0.5, 0.5]]}}, "values": {"volume_Å3_per_atom": 18.94, "density_g_per_cm3": 9.97, "formation_energy_eV_per_atom": -0.104, "band_gap_eV": 0.0, "magnetic_order": "ferromagnetic", "net_spin_moment_μB_per_formula_unit": 0.29, "largest_atomic_spin_moment_μB": 0.17}, "measured": ["Measured at an unlisted temperature: a = 7.710 Å (Dewees et al., Journal of the Less-Common Metals 86, L9, 1982; COD 1523459). The relaxed volume is 0.8% smaller."], "notes_on_the_results": {"notes": ["Relaxed LaRu₂: space group Fd-3m, 6 atoms in the primitive cell, 18.94 Å³ per atom, 9.97 g/cm³", "Neighbours: La has 12 Ru at 3.19 Å and 4 La at 3.33 Å. Ru has 6 Ru at 2.72 Å and 6 La at 3.19 Å [icosahedron].", "Formation energy: −0.104 eV per atom, from double hcp La (space group P6_3/mmc) and hcp Ru (space group P6_3/mmc).", "Magnetism: undecided, since the lowest states are too close to rank with confidence. The results here are for one of them, which is ferromagnetic, with a net moment of 0.29 μB per formula unit (μ₀M = 0.059 T). The moments within atomic spheres, whose radii are about 0.4 of each atom's shortest bond and so grow with it, are Ru 0.17 μB. DFT often gives a metal weak moments that the real one lacks, so these may not be real.", "No state is clearly lower than this one, of those found from seven collinear starts. On the structure relaxed from parallel spins, rougher runs with fewer k-points give the states these energies in meV per Ru, by the share of Ru–Ru pairs that are opposed: parallel, 0; half at 4.71 Å (0.4 μB on only 3/4 of the Ru), +0.3; no moments, +2.2. With each relaxed and with the full k-points, the best other state lies 0.5 meV per Ru lower. That is within these runs' error, and here parallel spins are shown.", "Band gap (r²SCAN): none, so it is a metal. The density of states at the Fermi level, averaged over about 0.1 eV, is 0.99 per eV per atom. Its spin polarisation is 44%, in favour of the minority spin."]}, "run_times": {"this_calculation": ["ABINIT, r²SCAN single point, 22 runs: from 69 s (6 atoms, 6×6×6 k-mesh, light settings) to 2.9 h (12 atoms, 256 k-points, spin-polarised) on 16 vCPUs, summing to 4.9 h.", "The learned potential PET-OMat, finite-difference Hessian to precondition DFT's relaxation, 4 runs: from 6 s to 10 s (both of those: 6 atoms) on 4 vCPUs (AMD EPYC), summing to 33 s.", "ABINIT, r²SCAN relaxation, 4 runs: from 1.8 min (6 atoms, 6×6×6 k-mesh, 2 steps) to 7.8 h (12 atoms, 256 k-points, spin-polarised, 5 steps) on 16 vCPUs (AMD EPYC), summing to 8.0 h.", "ABINIT, r²SCAN single point with band energies (6 atoms, 8×8×8 k-mesh, bands at 45 k-points, spin-polarised): 6.2 min on 16 vCPUs (Intel Xeon).", "Together these used 208 vCPU-hours."]}}